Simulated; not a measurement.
{"formula": "Sr11LaFe6Mo6O36", "space_group": "P1", "property": "Bader charges", "method": {"name": "r²SCAN+U (U = 2.5 eV on Fe and 2.7 eV on Mo), with Bader's analysis of the density", "program": "our DFT code", "known_error": "In our tests on over 100 crystals, our DFT code's and VASP's mean charges of an element differed by 0.01 e in the median, and by about 0.3 e at most, in perchlorates, where our DFT code's match a calculation with all the electrons."}, "notes": ["Sites are numbered by element in the order of the structure's list, and are given only where an element's atoms differ by 0.05 e or more.", "A Bader charge is not an oxidation state: in a salt it's usually smaller, and in an alloy it also counts how the atoms share the space.", "Our own script averages the atoms' charges, and gives any maximum of the density on a bond between two like atoms of a non-metal or metalloid to those atoms.", "The remaining notes are on the crystal's structure and ground state.", "The gap in r²SCAN+U may be too narrow, but a U on Mo or W can also open a gap in a crystal that is really a metal.", "r²SCAN+U can choose the wrong magnetic order, or give one to a crystal that really has none."], "values": {"mean_charges_e": {"Sr": 1.63, "La": 2.16, "Fe": 1.91, "Mo": 2.59, "O": -1.31}, "charges_of_unlike_sites_e": {"Mo1": 2.63, "Mo2": 2.64, "Mo3": 2.64, "Mo4": 2.63, "Mo5": 2.64, "Mo6": 2.36, "O1": -1.28, "O2": -1.27, "O3": -1.33, "O4": -1.33, "O5": -1.31, "O6": -1.3, "O7": -1.32, "O8": -1.28, "O9": -1.33, "O10": -1.33, "O11": -1.32, "O12": -1.34, "O13": -1.31, "O14": -1.32, "O15": -1.26, "O16": -1.31, "O17": -1.27, "O18": -1.37, "O19": -1.29, "O20": -1.34, "O21": -1.32, "O22": -1.32, "O23": -1.28, "O24": -1.28, "O25": -1.31, "O26": -1.32, "O27": -1.34, "O28": -1.32, "O29": -1.31, "O30": -1.31, "O31": -1.31, "O32": -1.31, "O33": -1.31, "O34": -1.28, "O35": -1.29, "O36": -1.3}, "mean_basin_volumes_Å3": {"Sr": 15.7, "La": 17.6, "Fe": 7.4, "Mo": 9.2, "O": 12.6}}, "structure": {"cell": {"a": 5.589, "b": 9.674, "c": 14.798, "alpha": 77.81, "beta": 79.17, "gamma": 73.78}, "sites": [["Sr", "1a", 0, 0, 0], ["Sr", "1a", -0.003, 0.2489, 0.7525], ["Sr", "1a", 0.3246, 0.7528, 0.5827], ["Sr", "1a", 0.3258, 1.0004, 0.3317], ["Sr", "1a", 0.3333, 0.4935, 0.8318], ["Sr", "1a", 0.3328, 0.2408, 0.0805], ["Sr", "1a", 0.6505, 0.7626, 0.9169], ["Sr", "1a", 0.6607, 0.4957, 0.1697], ["Sr", "1a", 0.6541, 0.2553, 0.413], ["Sr", "1a", 0.9947, 0.7538, 0.2502], ["Sr", "1a", 0.9985, 0.5021, 0.4972], ["La", "1a", 0.6576, 0.0032, 0.6748], ["Fe", "1a", 0.1585, 0.8819, 0.7927], ["Fe", "1a", 0.1616, 0.3778, 0.2929], ["Fe", "1a", 0.4901, 0.3736, 0.6277], ["Fe", "1a", 0.4952, 0.874, 0.121], ["Fe", "1a", 0.497, 0.1257, 0.8743], ["Fe", "1a", 0.8312, 0.8755, 0.4579], ["Mo", "1a", 0.1574, 0.6255, 0.0429], ["Mo", "1a", 0.1561, 0.1271, 0.5393], ["Mo", "1a", 0.497, 0.6273, 0.3752], ["Mo", "1a", 0.8259, 0.1237, 0.2106], ["Mo", "1a", 0.8273, 0.6282, 0.7067], ["Mo", "1a", 0.8278, 0.3741, 0.9571], ["O", "1a", 0.0068, 0.2254, 0.2589], ["O", "1a", 0.0191, 0.7189, 0.758], ["O", "1a", 0.1504, 0.9862, 0.1702], ["O", "1a", 0.1503, 0.4944, 0.6575], ["O", "1a", 0.1783, 0.2657, 0.4216], ["O", "1a", 0.1771, 0.7577, 0.9262], ["O", "1a", 0.1231, 0.9867, 0.6605], ["O", "1a", 0.1388, 0.4894, 0.1566], ["O", "1a", 0.1835, 0.7649, 0.4234], ["O", "1a", 0.1773, 0.2687, 0.9186], ["O", "1a", 0.2979, 0.5283, 0.3232], ["O", "1a", 0.3056, 0.0235, 0.8206], ["O", "1a", 0.3636, 0.7186, 0.0944], ["O", "1a", 0.3776, 0.2174, 0.5926], ["O", "1a", 0.4543, 0.9944, 0.4988], ["O", "1a", 0.4714, 0.4852, 0.9949], ["O", "1a", 0.5176, 0.7586, 0.2606], ["O", "1a", 0.4727, 0.9875, -0.0018], ["O", "1a", 0.4859, 0.4907, 0.4896], ["O", "1a", 0.5265, 0.261, 0.7508], ["O", "1a", 0.5018, 0.2611, 0.2516], ["O", "1a", 0.511, 0.767, 0.7514], ["O", "1a", 0.6433, 0.0234, 0.1623], ["O", "1a", 0.6444, 0.5328, 0.654], ["O", "1a", 0.6919, 0.7259, 0.4288], ["O", "1a", 0.6975, 0.2246, 0.9265], ["O", "1a", 0.8107, 0.9841, 0.8263], ["O", "1a", 0.8107, 0.4893, 0.3273], ["O", "1a", 0.8355, 0.7778, 0.5916], ["O", "1a", 0.7999, 0.9898, 0.3313], ["O", "1a", 0.8047, 0.4877, 0.8238], ["O", "1a", 0.8524, 0.2576, 0.0896], ["O", "1a", 0.8518, 0.7636, 0.0908], ["O", "1a", 0.8647, 0.2637, 0.5869], ["O", "1a", 0.944, 0.0354, 0.4924], ["O", "1a", 0.9525, 0.5295, -0.0092]], "relaxed_in": "r²SCAN+U (U = 2.5 eV on Fe and 2.7 eV on Mo)", "starting_structure": "a calculated one from the Materials Project"}, "ground_state": {"method": "r²SCAN+U", "program": "our DFT code", "energy_above_hull_meV_per_atom": 5, "magnetic_order": "ferrimagnetic"}, "run_times": {"this_property": ["Our DFT code, r²SCAN+U single point with Bader charges (60 atoms, 64 k-points, spin-polarised): 21 min on 16 vCPUs (Intel Xeon)."]}}